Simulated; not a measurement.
{"formula": "K4Mg3F10", "space_group": "I4/mmm", "property": "Bader charges", "method": {"name": "r²SCAN, with Bader's analysis of the density", "program": "our DFT code", "known_error": "In our tests on over 100 crystals, our DFT code's and VASP's mean charges of an element differed by 0.01 e in the median, and by about 0.3 e at most, in perchlorates, where our DFT code's match a calculation with all the electrons."}, "notes": ["A Bader charge is not an oxidation state: in a salt it's usually smaller, and in an alloy it also counts how the atoms share the space.", "Our own script averages the atoms' charges, and gives any maximum of the density on a bond between two like atoms of a non-metal or metalloid to those atoms.", "The remaining notes are on the crystal's structure and ground state.", "The gap of a halide in r²SCAN is typically 25 to 35% too narrow, by our tests."], "values": {"mean_charges_e": {"K": 0.89, "Mg": 1.79, "F": -0.89}, "mean_basin_volumes_Å3": {"K": 17.8, "Mg": 4.4, "F": 14.4}}, "structure": {"cell": {"a": 3.974, "c": 29.021}, "sites": [["K", "4e", 0, 0, 0.2965], ["K", "4e", 0, 0, 0.4316], ["Mg", "2a", 0, 0, 0], ["Mg", "4e", 0, 0, 0.1376], ["F", "4c", 0, 0.5, 0], ["F", "4e", 0, 0, 0.0687], ["F", "4e", 0, 0, 0.2061], ["F", "8g", 0, 0.5, 0.137]], "relaxed_in": "r²SCAN", "starting_structure": "a calculated one from the Alexandria database"}, "ground_state": {"method": "r²SCAN", "program": "our DFT code", "energy_above_hull_meV_per_atom": 0, "magnetic_order": "none"}, "run_times": {"this_property": ["Our DFT code, r²SCAN single point with Bader charges (17 atoms, 200 k-points): 22 s on 4 vCPUs (Intel Xeon)."]}}